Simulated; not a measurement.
{"formula": "Cu6CrO8", "space_group": "Fm-3m", "property": "a calculation that gave no result", "of": {"calculation": "magnetocrystalline anisotropy", "settings": {"functional": "r2SCAN", "self-consistent": false}}, "method": {"name": "magnetocrystalline anisotropy, for the crystal as relaxed in r²SCAN+U (U = 3 eV on Cu and 1 eV on Cr)", "program": "dft"}, "notes": ["The remaining notes are on the crystal's structure and ground state.", "In our tests on ten oxides and oxychlorides of divalent Cu, the gap in r²SCAN with a U missed measured ones by 0.4 eV on average, and was from 1.0 too narrow to 0.4 too wide.", "r²SCAN+U can choose the wrong magnetic order, or give one to a crystal that really has none."], "caution": "The crystal's structure or ground state is in some doubt; see the notes after the results.", "structure": {"cell": {"a": 9.028}, "sites": [["Cu", "24d", 0, 0.25, 0.25], ["Cr", "4a", 0, 0, 0], ["O", "32f", 0.1351, 0.1351, 0.1351]], "relaxed_in": "r²SCAN+U (U = 3 eV on Cu and 1 eV on Cr)", "starting_structure": "a calculated one, made by putting other elements into a structure from the Materials Project or the Crystallography Open Database and relaxing it with the learned potential PET-OMat"}, "ground_state": {"method": "r²SCAN+U", "program": "dft", "energy_above_hull_meV_per_atom": 118, "magnetic_order": "antiferromagnetic"}, "notes_on_the_results": {"notes": ["The anisotropy is not settled, since the spins' response to spin–orbit coupling comes out unstable. An unstable response may be the method's fault, or the calculated collinear order may be no minimum.", "The remaining notes are on the crystal's structure and ground state.", "In its magnetic order, a distortion strains the crystal by up to 0.4% and shifts atoms by up to 0.03 Å, which is averaged out in the structure that is given."]}, "run_times": {"this_calculation": ["r²SCAN single point with force-theorem magnetic anisotropy, stopped by an error, 3 runs (30 atoms, 50 k-points, spin-polarised): 6.8 to 13 min each on 16 vCPUs, summing to 31 min."]}}